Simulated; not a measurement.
{"formula": "AgPb2Cl5", "space_group": "C2/c", "property": "orbital make-up of the electronic states", "method": {"name": "r²SCAN+rVV10, with Löwdin's projections of the states", "program": "our DFT code", "known_error": "In our tests on 61 crystals, our DFT code and VASP agreed within 0.05 eV on a centre and 1 point on a share nine times in ten, but another choice of orbitals often changes a share by 10 to 60% of itself, and typically moves a centre by 0.1 eV, or by 0.3 for an early metal's d and 0.7 for a metal's p."}, "notes": ["Our DFT code projects the states on free atoms' orbitals, made orthogonal by Löwdin's method, and our own script averages over energy, so counts and shares are approximate.", "A shell's centre is the mean energy of the middle 80% of its filled states, over all its element's atoms, and its marks are the means around their 10% and 90% points. Its count includes its share of the bonds, so a formally empty shell has one too.", "Energies are from the valence-band top, and states are counted down to −12 eV, or −17 for Pb 6s, Pb 6p and Cl 3p. A shell may have gaps between its marks, so its centre is a mean and needn't be a level. Weight in a distant band can pull a mark far out, and the centre too.", "The shares of the highest filled and the lowest empty state are means over any states that are degenerate with them. Those within 0.3 eV can differ, since a flatter band nearby can outweigh that state.", "The rest of the states lies in shells that aren't named, such as most elements' outer s, or in no orbital, as between the atoms. Most metals' empty p shells aren't projected on, so their neighbours' counts and shares take in part of that weight.", "These states are calculated without spin–orbit coupling, which would split Pb 6p.", "The remaining notes are on the crystal's structure and ground state.", "r²SCAN+rVV10 puts Cu's and Ag's filled d levels too high, so such a compound's gap is typically 1 to 2 eV too narrow, and can close.", "With spin–orbit coupling a gap in r²SCAN+rVV10 is usually too narrow, so it needn't be nearer the real one than the gap without."], "values": {"filled_shells": {"Ag 4d": {"electrons_per_atom": 9.9, "centre_eV": -2.22, "lower_mark_eV": -4.0, "upper_mark_eV": -0.8}, "Pb 6s": {"electrons_per_atom": 2.0, "centre_eV": -7.15, "lower_mark_eV": -8.5, "upper_mark_eV": -1.9}, "Pb 6p": {"electrons_per_atom": 1.2, "centre_eV": null, "lower_mark_eV": null, "upper_mark_eV": -2.5}, "Cl 3p": {"electrons_per_atom": 5.5, "centre_eV": -3.09, "lower_mark_eV": -4.7, "upper_mark_eV": -1.5}}, "shares_within_0.3_eV_of_the_valence_band_top_percent": {"Ag 4d": 50, "Cl 3p": 48, "Pb 6p": 1, "the rest": 1}, "shares_within_0.3_eV_of_the_conduction_band_bottom_percent": {"Pb 6p": 74, "Cl 3p": 8, "Pb 6s": 1, "the rest": 17}, "shares_of_the_highest_filled_state_percent": {"Ag 4d": 50, "Cl 3p": 49, "the rest": 1}, "shares_of_the_lowest_empty_state_percent": {"Pb 6p": 61, "Cl 3p": 8, "Pb 6s": 1, "Ag 4d": 1, "the rest": 30}}, "structure": {"cell": {"a": 15.72, "b": 6.712, "c": 7.651, "beta": 96.13}, "sites": [["Ag", "4c", 0.25, 0.25, 0], ["Pb", "8f", 0.103, 0.2316, 0.5651], ["Cl", "4e", 0, 0.0764, 0.25], ["Cl", "8f", 0.0856, 0.3799, 0.9224], ["Cl", "8f", 0.222, 0.0881, 0.3177]], "relaxed_in": "r²SCAN+rVV10", "starting_structure": "a calculated one from the Open Quantum Materials Database"}, "ground_state": {"method": "r²SCAN+rVV10", "program": "our DFT code", "energy_above_hull_meV_per_atom": 6, "magnetic_order": "none"}, "notes_on_the_results": {"notes": ["Part of Pb 6p lies far down, among the s bands, which pull its lower mark down to −15.4 eV, and can pull its centre too, which comes out at −5.58 eV, so neither is given as a value."]}, "run_times": {"this_property": ["Our DFT code, r²SCAN+rVV10 single point with density of states (16 atoms, 4×4×4 k-mesh, 648-point k-mesh for the density of states): 40 s on 16 vCPUs (AMD EPYC)."]}}